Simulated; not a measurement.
{"formula": "Cu(HSeO3)2", "space_group": "P2_1/c", "property": "effective masses", "method": {"name": "r²SCAN without spin–orbit coupling or phonons, as the bare bands' conductivity masses, averaged over each edge's carriers at 300 K", "program": "The DFT code and BoltzTraP2 26.3.1", "known_error": "We have no test on magnets or on bands as narrow as its electrons' and holes', whose masses depend strongly on the functional, and whose real carriers often hop as small polarons."}, "notes": ["A carrier's mass is the harmonic mean over directions.", "The distance to the next band is the least at one k-point, among the states within 0.1 eV of the edge.", "The moments are held in their order, which a real crystal may have lost at 300 K. Another order, even of nearly the same energy, can halve or double a heavy mass.", "Values are capped at 50 mₑ. A heavier mass is only rough, and the interpolation's noise can make it far too light.", "The remaining notes are on the crystal's structure and ground state.", "r²SCAN can choose the wrong magnetic order, or give one to a crystal that really has none."], "caution": "Some of these results are doubtful; see the notes after them.", "values": {"electron_mass_mₑ": 16, "electron_masses_by_direction_mₑ": {"at 6° from the normal to the bc plane": 6.4, "along b": 40, "at 6° from c": "over 50"}, "electron_mass_within_layers_mₑ": 11, "electron_density_of_states_mass_mₑ": 13, "effective_density_of_conduction_states_at_300_K_per_cm3": 1.2e+21, "distance_to_the_next_conduction_band_of_its_spin_eV": 0.0, "hole_mass_mₑ": 13, "hole_masses_by_direction_mₑ": {"along b": 6.3, "along a": 16, "normal to the ab plane": "over 50"}, "hole_mass_within_layers_mₑ": 10, "hole_density_of_states_mass_mₑ": 17, "effective_density_of_valence_states_at_300_K_per_cm3": 1.7e+21, "distance_to_the_next_valence_band_of_its_spin_eV": 0.0}, "structure": {"cell": {"a": 5.855, "b": 7.327, "c": 8.584, "beta": 131.21}, "sites": [["Cu", "2a", 0, 0, 0], ["H", "4e", 0.0722, 0.0961, 0.6662], ["Se", "4e", 0.3628, 0.6669, 0.2857], ["O", "4e", 0.0809, 0.7375, 0.0375], ["O", "4e", 0.1657, 0.0167, 0.7898], ["O", "4e", 0.4205, 0.0498, 0.2433]], "relaxed_in": "r²SCAN", "starting_structure": "a calculated one from the Materials Project"}, "ground_state": {"method": "r²SCAN", "program": "dft", "energy_above_hull_meV_per_atom": 0, "magnetic_order": "antiferromagnetic"}, "notes_on_the_results": {"notes": ["Electrons: 6.42 mₑ at 6° from the normal to the bc plane, 40.3 along b and 220 at 6° from c, with a harmonic mean of 16.2. Within the layers the mass runs from 6.42 mₑ at 6° from the normal to the bc plane to 40.3 along b, with a harmonic mean of 11.1. Their density-of-states mass, with all bands and valleys, is 13.0 mₑ. At the edge's own wavevector, the next band of its spin lies 0.03 eV higher. Among the states within 0.1 eV of the edge, that vertical distance falls to zero.", "Holes: 6.31 mₑ along b, 16.3 along a and 59 normal to the ab plane, with a harmonic mean of 12.7. Within the layers the mass runs from 6.31 mₑ along b to 27.3 at 6° from the normal to the bc plane, with a harmonic mean of 10.3. Their density-of-states mass, with all bands and valleys, is 16.9 mₑ. Two bands of one spin meet at the edge.", "The gap of these bands, 1.91 eV, is well under HSE06's, 4.29, but HSE06 can overstate the gaps of such compounds, so either may be the nearer.", "The magnetic cell is twice as large as the crystal's primitive cell. That folds the bands, so the next band can be the same one, brought from another wavevector.", "The remaining notes are on the crystal's structure and ground state.", "Without a U, the gap in r²SCAN of a compound with moments on an open d shell can be several times too narrow."]}, "run_times": {"this_property": ["r²SCAN single point with band energies, 6 runs (44 atoms, 80 k-points, spin-polarised): from 30 s (bands at 1 k-point) to 3.1 min (bands at 320 k-points) on 16 vCPUs (AMD EPYC), summing to 10 min.", "BoltzTraP2, band interpolation and Boltzmann transport (44 atoms, 12 bands, 235 irreducible k-points): 4 s on 4 vCPUs (AMD EPYC).", "Together these used 2.7 vCPU-hours."]}}